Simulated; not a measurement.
{"formula": "Sm2S3", "space_group": "Pnma", "property": "dielectric response", "method": {"name": "r²SCAN perturbation theory, at 0 K", "program": "our DFT code", "known_error": "In our tests against measurements, in r²SCAN, electronic permittivities of main-group and closed-shell compounds were typically 4% too high (65 crystals), and static ones under 20 were 4% off (85, mostly measured at room temperature), but no tested crystal had 4f in the core without being an oxide."}, "notes": ["In our tests on crystals that have gaps under 1.5 eV and no Pb or Bi, the electronic permittivity was up to 40% off.", "The indices and the reflectance, at normal incidence, hold well below the gap and above the vibrations, and the polarisability is by Clausius and Mossotti's relation. A single permittivity is a mean over directions, and the single index and the reflectance follow from the mean electronic permittivity. The principal indices are listed lowest first, and the birefringence is their spread.", "Tensors have x along a and y in the plane of a and b, and a Born tensor is that of the atom at its site's listed position, with a row for each direction of the field. An element's sites are numbered in the structure's order.", "The listed frequencies are harmonic, at Γ and transverse, with each degenerate set given once. Stability away from Γ wasn't calculated.", "The remaining notes are on the crystal's structure and ground state.", "Sm is calculated as trivalent, with its 4f electrons held in the core, so their moment and levels are left out. Its PAW file is pslibrary's, regenerated with an added f projector that was set by agreement with VASP.", "Sm's empty 4f level may really lie below the conduction band, and narrow the gap."], "caution": "Some of these results are doubtful; see the notes after them.", "values": {"static_permittivity": 18.5, "electronic_permittivity": 7.27, "ionic_permittivity": 11.2, "refractive_index": 2.7, "principal_refractive_indices": [2.676, 2.692, 2.719], "birefringence": 0.043, "reflectance_below_the_gap": 0.211, "electronic_polarisability_Å3_per_formula_unit": 18.5, "static_permittivity_tensor": [[17.3, 0, 0], [0, 17.8, 0], [0, 0, 20.3]], "electronic_permittivity_tensor": [[7.16, 0, 0], [0, 7.25, 0], [0, 0, 7.39]], "born_charges_e": [{"site": "Sm1", "mean": 4.1, "tensor": [[3.74, 0, 0.02], [0, 4.6, 0], [-0.13, 0, 3.96]]}, {"site": "Sm2", "mean": 3.92, "tensor": [[3.88, 0, 0.09], [0, 3.85, 0], [-0.28, 0, 4.03]]}, {"site": "S1", "mean": -2.69, "tensor": [[-2.88, 0, 0.03], [0, -2.25, 0], [-0.33, 0, -2.94]]}, {"site": "S2", "mean": -2.67, "tensor": [[-2.6, 0, 0.3], [0, -3.16, 0], [0.34, 0, -2.24]]}, {"site": "S3", "mean": -2.66, "tensor": [[-2.14, 0, -0.25], [0, -3.04, 0], [-0.33, 0, -2.81]]}], "infrared_active_frequencies_cm-1": [57, 71, 78, 94, 118, 120, 146, 166, 181, 192, 194, 196, 202, 204, 215, 234, 249, 256, 286, 302, 320, 336], "permittivity_that_each_adds": [0.0, 0.23, 0.08, 0.01, 0.08, 1.38, 0.66, 0.6, 2.18, 0.0, 0.03, 1.25, 0.71, 1.94, 1.64, 0.24, 0.01, 0.03, 0.01, 0.1, 0.0, 0.0], "other_optical_frequencies_cm-1": [47, 50, 56, 80, 81, 82, 84, 87, 90, 94, 103, 127, 145, 147, 189, 191, 199, 199, 206, 218, 218, 222, 222, 228, 229, 229, 233, 241, 242, 247, 252, 292, 292, 302, 336], "highest_polar_longitudinal_frequency_cm-1": 336}, "measured": ["Measured on Sm2S3 (phase not stated): static permittivity 18 (at 1 kHz)."], "structure": {"cell": {"a": 7.426, "b": 3.986, "c": 15.479}, "sites": [["Sm", "4c", 0.143, 0.25, 0.2043], ["Sm", "4c", 0.2652, 0.25, 0.9565], ["S", "4c", 0.0099, 0.25, 0.3916], ["S", "4c", 0.1482, 0.25, 0.7813], ["S", "4c", 0.3749, 0.25, 0.5675]], "relaxed_in": "r²SCAN", "starting_structure": "a calculated one from the Materials Project"}, "ground_state": {"method": "r²SCAN", "program": "our DFT code", "energy_above_hull_meV_per_atom": 0, "magnetic_order_without_4f_moments": "none"}, "notes_on_the_results": {"notes": ["The least direct gap is only 1.06 eV in r²SCAN, whose gaps are usually too narrow, so the electronic permittivity and the figures that grow with it may be too large. In our tests r²SCAN's ε∞ was 7% above measurement in GaAs, but 29% in Cu₂O, whose band edge has d states.", "Of the 11.2 that the ions add to the mean permittivity, 2.18 comes from the vibration at 181 cm⁻¹ (kinetic energy 81% S and 19% Sm), 1.94 from that at 204 cm⁻¹ (81% S and 19% Sm) and 1.64 from that at 215 cm⁻¹ (79% S and 21% Sm). The lowest vibration that adds 0.1 or more is at 71 cm⁻¹ (90% Sm), and adds 0.23. The polar vibrations' mean frequency, weighted by what each adds and taken over inverse squares, is 164 cm⁻¹.", "The lowest optical vibration's kinetic energy is 88% Sm and 12% S, and the highest one's 99% S.", "The structure's symmetry forbids piezoelectricity.", "The remaining notes are on the crystal's structure and ground state.", "Learned potentials relaxed some other structures of this formula and put them higher, and DFT didn't calculate them, so one may still be lower.", "At its size, the gap in r²SCAN is typically 20 to 40% too narrow, by our tests, and can be under half the real one."]}, "run_times": {"this_property": ["Our DFT code, r²SCAN DFPT Γ-point phonons, permittivity and Born charges with their ground state (20 atoms, 48 k-points, 288-point k-mesh for the field's response in a reduced basis): 16 min on 16 vCPUs (Intel Xeon)."]}}